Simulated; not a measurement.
{"formula": "In4Sn3O12", "space_group": "P1", "property": "point defect", "of": {"defect": "O vacancy", "site": ["O", "1a", 0.574, 0.105, 0.4609]}, "method": {"name": "DD-RSH-CAM supercell at one k-point, with the atoms held where r²SCAN left them after a search in PBEsol, and corrected for its size", "program": "VASP 6.6.1, with our DFT code for the band gap and the permittivities, and pydefect 0.10.1 for the correction", "known_error": "Seven anion vacancies' levels were 0.2 eV from measured ones on average."}, "notes": ["VASP then ran DD-RSH-CAM on three of the defect's structures and on the perfect cell, with the atoms held. Those are the states that were stable in r²SCAN or might become so, and the hybrid hasn't tested any other charge. The valence-band top is the perfect cell's highest level, moved by r²SCAN's step from its k-point to the true top, and the gap of 3.8 eV is DD-RSH-CAM's by our DFT code. These values leave out spin–orbit coupling, which hardly changes the ground state's gap. DD-RSH-CAM's share of exact exchange falls from 100% at short range to 23% at long range, which is the inverse of the crystal's electronic permittivity, and is half way between at 0.3 Å.", "The remaining notes are on the crystal's structure and ground state.", "The gap of an oxide of Zn, Cd, In or tetravalent Sn in r²SCAN is often half the real one."], "caution": "Some of these results are doubtful; see the notes after them.", "structure": {"cell": {"a": 6.184, "b": 6.242, "c": 6.273, "alpha": 99.47, "beta": 99.46, "gamma": 99.46}, "sites": [["In", "1a", 0, 0, 0], ["In", "1a", 0.0924, 0.5525, 0.2547], ["In", "1a", 0.5343, 0.2897, 0.18], ["In", "1a", 0.7058, 0.8153, 0.4666], ["Sn", "1a", 0.2558, 0.0831, 0.5444], ["Sn", "1a", 0.3968, 0.6902, 0.8627], ["Sn", "1a", 0.7922, 0.3746, 0.7243], ["O", "1a", 0.0781, 0.5859, 0.9063], ["O", "1a", 0.2159, 0.2647, 0.294], ["O", "1a", 0.3022, 0.7595, 0.5544], ["O", "1a", 0.3403, 0.0032, 0.9568], ["O", "1a", 0.4521, 0.373, 0.7511], ["O", "1a", 0.478, 0.6252, 0.1739], ["O", "1a", 0.574, 0.105, 0.4609], ["O", "1a", 0.7147, 0.7684, 0.8058], ["O", "1a", 0.8106, 0.2736, 0.0248], ["O", "1a", 0.8144, 0.4975, 0.4479], ["O", "1a", 0.9856, 0.1179, 0.6822], ["O", "1a", 0.9841, 0.8667, 0.2874]], "relaxed_in": "r²SCAN", "starting_structure": "a calculated one from the Materials Project"}, "values": {"host_band_gap_eV": 3.76, "stable_charges": [2, 1, 0], "further_charges_may_be_stable": true, "transition_levels": [{"charges": "+2/+1", "above_valence_band_eV": 3.72, "below_conduction_band_eV": 0.04, "kind": "shallow donor"}, {"charges": "+1/0", "above_valence_band_eV": 3.76, "below_conduction_band_eV": 0.0, "kind": "shallow donor"}]}, "ground_state": {"method": "r²SCAN", "program": "our DFT code", "energy_above_hull_meV_per_atom": 40, "magnetic_order": "none"}, "notes_on_the_results": {"notes": ["Charges from +2 to 0 were calculated, in a supercell of 76 atoms whose images lie 9.5 Å apart. There, at one mean-value k-point, away from Γ, VASP relaxed seven defect structures with PBEsol, and then, with r²SCAN, the best at each charge that the defect held. A relaxation stops, often at its first step in the second functional, once it is predicted to gain under 4 meV more in the first or 8 meV in the second, and that gain is counted. One that runs out of steps may have up to 50 meV left. The size correction (after Kumagai and Oba) uses a static permittivity of 15.9 to 19.7 by axis. Of three sites it is on the one that is lowest at a charge of +2, by 0.09 and 0.38 eV in PBEsol. Its other charges were started only there, and on another site its levels may differ. Of the twelve sites that O has, only three were calculated.", "As the Fermi level rises through the gap, the defect's charge goes from +2 to +1, then 0. (+2/+1) is shallow: no deeper state of its electron was found, and a hydrogen-like model with a calculated band mass of 0.2 free-electron masses binds it by roughly 0.035 eV. (+1/0) is shallow: no deeper state of its electron was found, and a hydrogen-like model with a calculated band mass of 0.2 free-electron masses binds it by under 0.01 eV. No negative state was found to be stable in the gap.", "Counting from the valence-band top, the study from r²SCAN's energies, in HSE06's gap of 2.7 eV, has (+2/+1) shallow, about 0.035 eV from the conduction-band bottom by a hydrogen-like model; (+1/0) shallow, under 0.01 eV from the conduction-band bottom by a hydrogen-like model.", "At a charge of +2, its 2 nearest In (at first 2.11 to 2.26 Å away) move by 0.1 to 0.3 Å outwards, its 2 nearest Sn (at first 2.11 to 2.23 Å away) move about 0.2 Å outwards, and its nearest O (at first 2.56 Å away) moves about 0.2 Å inwards.", "No run was made at a negative charge, since the search stops where PBEsol shows no level of the defect's own for more electrons, so such a state isn't ruled out.", "A shallow level's depth isn't the hybrid's own, since the model takes its mass and permittivity from the study in r²SCAN. In our tests on nine oxides of Zn, Cd or main-group metals, DD-RSH-CAM's gap was always wider than the measured one, by 0.7 eV on average. So this gap may be too wide, and levels may lie nearer one edge or both than is given.", "Another form of this crystal is 1 meV per atom lower, so this one may be unstable to a distortion that this supercell can't hold."]}, "run_times": {"this_property": ["Our DFT code, r²SCAN DFPT permittivity and Born charges with their ground state (19 atoms, 75 k-points, further k-points of its own for the field's response): 3.7 min on 16 vCPUs (AMD EPYC).", "Our DFT code, RPA@r²SCAN dielectric matrix at one q-point with its ground state (19 atoms, 2 k-points, 964 empty bands, 150 eV screening cutoff): 21 s on 16 vCPUs (AMD EPYC).", "Our DFT code, DD-RSH-CAM single point (19 atoms, 48 k-points): 3.8 min on 16 vCPUs (AMD EPYC).", "Our DFT code, DD-RSH-CAM's screened stand-in single point with band energies (19 atoms, 48 k-points, bands at 1 k-point): 3.6 min on 16 vCPUs (AMD EPYC).", "Our DFT code, r²SCAN single point (19 atoms, 48 k-points): 17 s on 4 vCPUs (AMD EPYC).", "Our DFT code, HSE06 single point with band energies (19 atoms, 48 k-points, bands at 1 k-point): 2.6 min on 16 vCPUs (AMD EPYC).", "Our DFT code, r²SCAN single point with band energies (19 atoms, 100 k-points, bands at 4 k-points): 13 s on 16 vCPUs (AMD EPYC).", "Our DFT code, r²SCAN DFPT Γ-point phonons, permittivity and Born charges with their ground state (19 atoms, 75 k-points, further k-points of its own for the field's response): 5.1 min on 16 vCPUs (AMD EPYC).", "pydefect, finite-size charge corrections, 9 runs: 2 to 3 s each on 4 vCPUs (AMD EPYC), summing to 21 s.", "Its runs, timed or not, include those on the perfect crystal, and the semilocal search for the defect's structures."]}}